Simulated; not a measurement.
{"formula": "Sc3CoIr2Sn3", "space_group": "P-62m", "property": "relaxed structure and formation energy", "method": {"name": "r²SCAN", "program": "dft", "known_error": "On magnetic metals in our tests, it missed measured formation enthalpies by 0.08 eV per atom and volumes by 2% on average. Its competing phases and elements may have used one too. Put on one zero, their energies agreed within 0.13 meV per atom in nine of ten, but about one magnetic run in fifty ended in another state."}, "notes": ["A learned potential took the relaxation's first steps, and DFT finished it. No distortion of lower symmetry was looked for, except any that an order of spins or orbitals brings, so the crystal may be unstable against one.", "The values with spin–orbit coupling rest on a further run, with no atom moved and the spins started along c. All the others leave it out.", "The hull is built from a list of measured and predicted phases of these elements, in the same method. Most of those were relaxed by a learned potential and then loosely by DFT, which in a few left the potential's cell as it was.", "In our tests the cohesive energies of 22 transition metals missed by 0.4 eV per atom on average, and a compound carries its elements' errors in proportion.", "The states at the Fermi level are averaged over about 0.1 eV.", "Our list of phases has no other structure of this formula, so none was compared.", "r²SCAN puts the magnetic metals Cr, Fe and Co too low in energy beside many of their compounds, so one that has been made can seem unstable, most of all where that element is among its competing phases. In our tests, the formation energies of CoSb, Co₂P, Zr₂Co, HfCo₂, FeGe, FeSi and Cr₃Si lay about 0.1 to 0.2 eV per atom above measured ones, but those of Pt's alloys with Cr or Fe (CrPt₃, FePt, FePt₃ and Fe₃Pt) lay about as far below. r²SCAN puts grey tin, the reference for Sn, about 0.1 eV per atom too far below white tin, the metal (against the real difference in Mehl et al., arXiv:2010.07168). So a metal's formation energy can be about 0.1 eV too high for each Sn atom, as our fit to measured intermetallics also finds, with a wide scatter. That changes its energy above the hull only where elemental Sn is a competing phase.", "r²SCAN can give a metal moments that are too large, or that the real one lacks, and can choose the wrong order."], "caution": "Some of these results are doubtful; see the notes after them.", "structure": {"cell": {"a": 7.546, "c": 3.295}, "sites": [["Sc", "3f", 0.3948, 0, 0], ["Co", "1a", 0, 0, 0], ["Ir", "2d", "1/3", "2/3", 0.5], ["Sn", "3g", 0.7307, 0, 0.5]], "relaxed_in": "r²SCAN", "before_relaxation": {"source": "a guess, made by putting other elements into another crystal's structure, and relaxing or resizing it with learned potentials", "space_group": "P-62m", "cell": {"a": 7.545, "c": 3.306}, "sites": [["Sc", "3f", 0.394, 0, 0], ["Co", "1a", 0, 0, 0], ["Ir", "2d", "1/3", "2/3", 0.5], ["Sn", "3g", 0.7335, 0, 0.5]]}}, "values": {"formation_energy_eV_per_atom": -0.76, "energy_above_hull_meV_per_atom": 0, "cohesive_energy_eV_per_atom": 5.3, "band_gap_eV": 0.0, "states_at_fermi_level_per_eV_per_atom": 0.33, "unenhanced_sommerfeld_coefficient_mJ_per_K2_per_mol_of_atoms": 0.78, "density_g_per_cm3": 9.55, "volume_Å3_per_atom": 18.05, "magnetic_order": "antiferromagnetic", "kind_of_order_is_decided_in_this_method": false, "net_moment_μB_per_formula_unit": 0.0, "formation_energy_with_spin_orbit_eV_per_atom": -0.753, "band_gap_with_spin_orbit_eV": 0.0, "states_at_fermi_level_with_spin_orbit_per_eV_per_atom": 0.36, "dimensions_of_bonding": 3, "is_polar": false, "nearest_neighbours_Å": {"Co–Sn": 2.62, "Ir–Sn": 2.79, "Sc–Ir": 2.84}, "neighbours": {"Sc": "4 Ir at 2.84 Å, 1 Co at 2.98 Å, 6 Sn (2 at 3.02 and 4 at 3.11 Å) and 2 Sc at 3.29 Å", "Co": "6 Sn at 2.62 Å and 3 Sc at 2.98 Å", "Ir": "3 Sn at 2.79 Å, 6 Sc at 2.84 Å and 2 Ir at 3.29 Å", "Sn": "2 Co at 2.62 Å, 2 Ir at 2.79 Å, 6 Sc (2 at 3.02 and 4 at 3.11 Å) and 2 Sn at 3.29 Å"}, "shortest_distances_of_other_pairs_Å": {"Co–Co": 3.29}, "lowest_mixture_of_other_formulas": [{"formula": "ScIrSn", "space_group": "P-62m", "share_of_atoms": 0.667, "formation_energy_eV_per_atom": -0.862, "structure_is_by_analogy": true}, {"formula": "ScCo2Sn", "space_group": "Fm-3m", "share_of_atoms": 0.222, "formation_energy_eV_per_atom": -0.364, "structure_is_from": "the Materials Project"}, {"formula": "ScSn", "space_group": "I4_1/amd", "share_of_atoms": 0.111, "formation_energy_eV_per_atom": -0.695, "structure_is_by_analogy": true}], "energy_above_that_mixture_meV_per_atom": -27}, "notes_on_the_results": {"notes": ["The formation energy is relative to hcp Sc (ferromagnetic in r²SCAN, unlike the real metal; the moments lower that metal by about 40 meV per Sc atom), ferromagnetic fcc Co (lower in r²SCAN than its usual form), fcc Ir and grey Sn.", "The relaxed crystal is itself among the listed phases, one built by analogy with a form of Sc₃NiIr₂Sn₃.", "The magnetic order is undecided, since the lowest states are too close to rank with confidence."]}, "run_times": {"relaxation_and_ground_state": ["The learned potential PET-OMat, first guess at the structure, which DFT may not use (9 atoms): 8 s on 4 vCPUs (Intel Xeon).", "r²SCAN single point, 10 runs (9 atoms): from 17 s (63 k-points, spin-polarised) to 61 s (735 k-points, spin-polarised) on 4 vCPUs, summing to 6.1 min.", "r²SCAN single point, 5 runs (spin-polarised): from 35 s (36 atoms, 75 k-points, light settings) to 2.6 min (36 atoms, 144 k-points, light settings) on 16 vCPUs (AMD EPYC), summing to 8.3 min.", "r²SCAN relaxation (9 atoms, 275 k-points, spin-polarised, 5 steps): 20 s on 16 vCPUs (AMD EPYC).", "r²SCAN single point (18 atoms, 216 k-points, spin-polarised, light settings): 89 s on 16 vCPUs (AMD EPYC).", "r²SCAN single point (18 atoms, 150 k-points, spin-polarised, light settings): 4.4 min on 4 vCPUs (AMD EPYC).", "r²SCAN single point with band energies (18 atoms, 360 k-points, bands at 147 k-points, spin-polarised): 1.7 min on 16 vCPUs (AMD EPYC).", "r²SCAN single point with density of states (18 atoms, 72 k-points, 576-point k-mesh for the density of states, spin-polarised): 51 s on 16 vCPUs (AMD EPYC).", "r²SCAN+SOC single point with density of states (18 atoms, 72 k-points, 576-point k-mesh for the density of states): 11 min on 16 vCPUs (AMD EPYC).", "Together these used 7.0 vCPU-hours."]}}